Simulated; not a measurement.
{"formula": "Li5SnAs3", "space_group": "C2/c", "property": "Bader charges", "method": {"name": "r²SCAN, with Bader's analysis of the density", "program": "our DFT code", "known_error": "In our tests on over 100 crystals, our DFT code's and VASP's mean charges of an element differed by 0.01 e in the median, and by about 0.3 e at most, in perchlorates, where our DFT code's match a calculation with all the electrons."}, "notes": ["Sites are numbered by element in the order of the structure's list, and are given only where an element's atoms differ by 0.05 e or more.", "A Bader charge is not an oxidation state: in a salt it's usually smaller, and in an alloy it also counts how the atoms share the space.", "Our own script averages the atoms' charges, and gives any maximum of the density on a bond between two like atoms of a non-metal or metalloid to those atoms.", "Electrons between the atoms, as in an electride, count as an atom's unless the density has a maximum there.", "The values leave out spin–orbit coupling."], "caution": "The crystal's structure or ground state is in some doubt; see the notes after the results.", "structure": {"cell": {"a": 13.707, "b": 6.168, "c": 8.762, "beta": 108.36}, "sites": [["Li", "4e", 0, 0.2484, 0.25], ["Li", "8f", 0.163, 0.2583, 0.5717], ["Li", "8f", 0.1694, 0.2541, 0.0882], ["Sn", "4e", 0, 0.7335, 0.25], ["As", "4a", 0, 0, 0], ["As", "8f", 0.1663, 0.4901, 0.8275]], "relaxed_in": "r²SCAN", "starting_structure": "a calculated one from the Alexandria database"}, "values": {"mean_charges_e": {"Li": 0.87, "Sn": 0.66, "As": -1.67}, "charges_of_unlike_sites_e": {"As1": -1.62, "As2": -1.7}, "mean_basin_volumes_Å3": {"Li": 3.9, "Sn": 25.3, "As": 43.7}}, "ground_state": {"method": "r²SCAN", "program": "our DFT code", "energy_above_hull_meV_per_atom": 9, "magnetic_order": "none"}, "notes_on_the_results": {"notes": ["The remaining notes are on the crystal's structure and ground state.", "The ground state's bands, in r²SCAN, touch or overlap only slightly, and that functional can close a real gap."]}, "run_times": {"this_property": ["Our DFT code, r²SCAN single point with Bader charges (18 atoms, 240 k-points): 9 s on 16 vCPUs (AMD EPYC)."]}}